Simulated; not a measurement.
{"formula": "Zr3PtAu2Al3", "space_group": "P-62m", "property": "optical response and colour of a metal", "method": {"name": "r²SCAN", "program": "dft", "known_error": "In our tests on 21 metals, its reflectance near 633 nm missed the measured one by 4 percentage points in the median, but by 19 to 28 in copper, TiN and AuAl₂, and in an earlier test by 38 in VN."}, "notes": ["The spectrum is that of independent particles, without local fields or spin–orbit coupling. The free electrons' damping isn't calculated, but taken as 0.1 eV. The transitions between bands are smeared by 0.1 eV, and their lifetimes, which would smooth peaks and dips, are left out.", "A reflectance is a flat surface's at normal incidence, and the colour is that of its mirror reflection in daylight. They and ε are means over polarisations. The film is free-standing and has that mean ε, and the sunlight is AM1.5G. The sphere is far smaller than the wavelength, and a value for a range is a mean over photon energy. The dip is the lowest clear local minimum from 390 to 750 nm, and its place is only rough.", "r²SCAN puts the filled d bands of Au too high, so any transitions from them begin too low, in a true metal by some tenths of an eV.", "The lowest plasmon is taken as the first energy at which ε₁ rises through zero with an ε₂ under 2, or under 5 if that zero is sharp. The strongest peak of energy loss can lie far higher. Over 8 eV ε₁ often grazes zero, so the plasmon can be many eV wide, and another zero could have counted. Its energy hasn't been tested against measurement."], "structure": {"cell": {"a": 6.786, "c": 4.115}, "sites": [["Zr", "3f", 0.4112, 0, 0], ["Pt", "1a", 0, 0, 0], ["Au", "2d", "1/3", "2/3", 0.5], ["Al", "3g", 0.7565, 0, 0.5]], "relaxed_in": "r²SCAN", "starting_structure": "a calculated one from the Open Quantum Materials Database"}, "values": {"unscreened_plasma_energy_of_free_electrons_eV": 2.44, "least_unscreened_plasma_energy_over_polarisations_eV": 2.01, "polarisation_of_plasmon_and_onset": "along c", "lowest_plasmon_eV": 15.4, "interband_onset_eV": null, "reflectance_percent": {"450 nm": 54, "550 nm": 51, "633 nm": 52, "650 nm": 52}, "permittivity_at_633_nm": {"ε1": 5.8, "ε2": 23}, "dip_in_reflectance": {"wavelength_nm": 700, "reflectance_percent": 49}, "interband_ε2": {"0.5 eV": 24, "0.75 eV": 37, "1 eV": 37, "1.25 eV": 33, "1.5 eV": 24, "2 eV": 23, "3 eV": 11, "5 eV": 10}, "colour_CIELAB": {"L*": 77, "a*": 3, "b*": -2, "C*": 3}, "sunlight_absorbed_by_an_opaque_piece_percent": 46, "daylight_through_a_10_nm_film_percent": 22, "width_of_hyperbolic_range_eV": 0.0, "absorption_of_a_small_sphere_in_water_um2_per_um3": {"400 to 700 nm": 14, "700 to 1350 nm": 4.9}, "mean_interband_ε2_from_800_to_2500_nm": 33}, "ground_state": {"method": "r²SCAN", "program": "dft", "energy_above_hull_meV_per_atom": 0, "magnetic_order": "none"}, "notes_on_the_results": {"notes": ["The free electrons' plasma energy is 2.44 eV (2.0 across c and 3.1 along c). The plasmon is given for light polarised along c, where the crystal conducts best. That polarisation's ε₁ first rises through zero at 0.43 eV, but with an ε₂ of 34 that is too damped to count as a plasmon. The lowest zero that is sharp, or has little loss, is the plasmon at 15.40 eV.", "Up to 8 eV, the mean ε₂ of the transitions between bands has local peaks of 37 at 0.9 eV and 11 at 5.3 eV. For light polarised along c, the ε₂ of the transitions between bands is already over 1 at 0.3 eV, the lowest energy that is looked at, so no onset is given. A clear window, in which it stays under 1 just above the plasmon, is looked for only where the plasmon lies under 5 eV.", "At 633 nm, depending on the polarisation, it reflects 55% across c and 46% along c, a contrast of 9 points.", "Between 0.5 and 5 eV, a small sphere of it in water absorbs with its most prominent peak at 3.84 eV, where its cross-section for each volume is 44 μm² per μm³ and ε is −1.2 + 7.3i for the polarisation that absorbs most. The sphere's plasmon needs ε₁ near −3.5 and a small ε₂.", "From 5.51 eV to 6.23 eV, ε₁ is negative for one polarisation and positive for another, and that is the widest of several such stretches. But to count as hyperbolic it has to be larger in size than ε₂ in both, and no such range is 0.05 eV wide. Within that stretch it comes nearest at 6.00 eV, where ε is −1.3 + 6.8i across c and 1.7 + 8.9i along c."]}, "run_times": {"this_property": ["r²SCAN single point with independent-particle optics (9 atoms, 539 k-points, 120 bands, k·p interpolation between the k-points): 1.7 min on 4 vCPUs (AMD EPYC)."]}}